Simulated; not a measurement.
{"material": "amorphous Si₀.₆Tb₀.₄O₁.₈ on monolayer WS₂", "family": "amorphous insulators on monolayer channels", "design": {"channel": "WS2", "host": "Si", "guest": "Tb", "share": 0.4, "nitrogen": 0}, "what": "one periodic stack of amorphous Si₀.₆Tb₀.₄O₁.₈ and monolayer WS₂, with two interfaces", "formula": "Tb16W12H8O76S24Si24", "method": "A stack is periodic, with one perfect trigonal prismatic sheet of 12 formula units between the two faces of a film of the insulator. The film was melted and quenched alone by the learned potential PET-MAD, with every mass set to 25 u, and four hydrogens on each face, which extra anions balance (two H₂O in an oxide). Restraints kept it within 21 Å, the anions apart, and each hydrogen on an anion near its face. That potential, with D3's dispersion, laid the sheet on the film and set the stack's height. Then r²SCAN+rVV10 relaxed its atoms for up to about eight steps at Γ, and r²SCAN at one other k-point lined up the sheet and the film's middle by the potentials at their atoms. The insulator's edges are medians over 6 cells of the glass alone, which PET-MAD quenched and r²SCAN relaxed. They are from PBE0 with 1/ε∞ of exact exchange, in one snapshot of PET-MAD's zero-point and 300 K vibrations. The sheet is cut from the 2H crystal, as r²SCAN+rVV10 relaxes that. Its edges are the free sheet's in HSE06, each moved as spin–orbit coupling moves r²SCAN's. The code is our DFT code, but for the crystal, the spin–orbit shifts and the glass's ε∞, which are VASP's.", "check_against_measurements": {"summary": "This method failed its check, against 20 barriers for holes by photoemission on MoS₂ and WS₂ of one or more layers. A change of insulator was 1.31 eV off (root mean square), where 0.5 was allowed and predicting no change gives 1.28. The values were 1.0 eV off, and the worst, one each of TiO₂ and ZnO, 2.5 eV. Three changes of channel on silica were 0.95 eV off, against 0.57. Six conduction edges by internal photoemission were from 0.4 eV too low to 1.4 eV too high. These figures are from before hydrogen was tethered to the anions in the melt. The channel's gap, which the barrier for electrons subtracts, is unchecked, as are the density, the permittivity and the bonds.", "properties": {}}, "known_limit": "Where our DFT code holds a lanthanide's 4f shell in the core, it uses pslibrary's PAW files with an added f projector. That projector was set by agreement with VASP, so a repeat in VASP isn't wholly independent.", "caveats": ["The barriers rest on the dipoles of the film's faces, which the potential and the assumed amount of hydrogen set, and the standard errors leave that out. The potential feels no long-range field, and nothing keeps a film unpolarised. So a stack's barriers are for the film's middle, between faces whose own can differ by 2 eV. An insulator that is grown on a sheet may meet it quite differently, and its screening of the sheet's gap isn't included.", "A stack has a gap if r²SCAN gives it over 0.3 eV at its one k-point. The others are averaged in, and the mean is unsound if they are the majority.", "The learned potential treated Tb as Y. DFT has Tb with its 4f shell in the core, so the edges leave out any 4f levels.", "By our own rule, a cell is partly crystallised if its cations' strongest Bragg peak is over half a perfect crystal's. Glassy ones have 0.15 to 0.4 of it, and some lie between.", "The hybrid's gaps of these glasses can miss those of real films by about 2 eV either way. Silica's is 9.9 eV against a measured 8.9 (Afanas'ev and Stesmans, 2000).", "The quick quench leaves defects in some films, such as molecules of water, or silicon with under four anions."], "against_photoemission": "This very pair wasn't compared. In the check's SiO₂ on monolayer WS₂, the barrier for holes is 0.97 eV above one group's measured value. In the check's SiO₂ on multilayer WS₂, the insulator's conduction edge over the channel's valence edge is 0.59 eV above one group's measured value, and the barrier for holes is 0.85 eV above one group's measured value. This design may miss by another amount.", "this_stack": {"electron_barrier_ev": 2.73, "hole_barrier_ev": 2.562, "r2scan_gap_at_one_k_point_ev": 2.457}, "mean_of_all_stacks": {"electron_barrier_ev": 2.504, "hole_barrier_ev": 2.789, "percent_with_a_gap": 100.0}, "partly_crystallised": false, "strongest_bragg_peak_of_the_cations": 0.243, "closest_pair_across_without_hydrogen": {"atoms": "S–O", "angstrom": 3.0}, "hydrogens_on_no_anion": 0, "oxygens_with_two_or_more_hydrogens": 0, "silicons_with_under_four_anions": 0, "quench_ps": 14.7, "structure_from_learned_potential": {"lattice_angstrom": [[10.97, 0.0, 0.0], [-5.485, 9.5, 0.0], [0.0, 0.0, 26.796]], "sites_fractional": [["W", 0.1647, 0.6682, 0.0435], ["S", 0.8317, 0.3349, 0.9851], ["S", 0.8312, 0.334, 0.1019], ["W", 0.3315, 0.0016, 0.0428], ["S", 0.998, 0.6671, 0.985], ["S", 0.9988, 0.6698, 0.1013], ["W", 0.1644, 0.1677, 0.0427], ["S", 0.8301, 0.8335, 0.9841], ["S", 0.8313, 0.8354, 0.1005], ["W", 0.332, 0.5016, 0.0437], ["S", 0.998, 0.1683, 0.9845], ["S", 0.9975, 0.1667, 0.101], ["W", 0.4976, 0.8348, 0.0434], ["S", 0.1653, 0.5008, 0.9859], ["S", 0.1648, 0.5015, 0.1017], ["W", 0.4983, 0.334, 0.0436], ["S", 0.1652, 0.0017, 0.9838], ["S", 0.1641, 0.0012, 0.1006], ["W", 0.6646, 0.6685, 0.0431], ["S", 0.3325, 0.3357, 0.9852], ["S", 0.3311, 0.3341, 0.1013], ["W", 0.8312, 0.001, 0.0425], ["S", 0.4973, 0.6682, 0.9854], ["S", 0.4986, 0.6686, 0.1017], ["W", 0.6647, 0.168, 0.0433], ["S", 0.3309, 0.8339, 0.9849], ["S", 0.3308, 0.8352, 0.1014], ["W", 0.8322, 0.5009, 0.0438], ["S", 0.4989, 0.1688, 0.9848], ["S", 0.4976, 0.1677, 0.1015], ["W", 0.9977, 0.8348, 0.0423], ["S", 0.6663, 0.5011, 0.986], ["S", 0.6649, 0.5023, 0.1016], ["W", 0.9974, 0.3339, 0.0434], ["S", 0.6639, 0.001, 0.9847], ["S", 0.6656, 0.0014, 0.1013], ["O", 0.1162, 0.8876, 0.3695], ["O", 0.9346, 0.0682, 0.346], ["O", 0.8487, 0.8691, 0.7695], ["O", 0.8351, 0.7385, 0.4135], ["O", 0.1859, 0.3168, 0.3784], ["Si", 0.7097, 0.9092, 0.7725], ["Si", 0.1936, 0.0736, 0.7208], ["O", 0.7196, 0.9008, 0.8329], ["Si", 0.6832, 0.6552, 0.6432], ["Si", 0.2349, 0.7004, 0.8322], ["Tb", 0.4919, 0.6625, 0.4991], ["O", 0.6, 0.2053, 0.3608], ["Tb", 0.7552, 0.8412, 0.3649], ["O", 0.262, 0.7718, 0.7086], ["Tb", 0.0154, 0.1908, 0.5239], ["O", 0.3528, 0.3056, 0.6174], ["Tb", 0.4193, 0.4493, 0.3843], ["Tb", 0.2059, 0.1004, 0.8468], ["O", 0.3375, 0.5271, 0.7379], ["O", 0.6427, 0.8853, 0.6139], ["O", 0.7439, 0.725, 0.5891], ["O", 0.1648, 0.3896, 0.58], ["O", 0.4991, 0.3067, 0.7573], ["O", 0.9299, 0.2839, 0.7935], ["Tb", 0.4363, 0.7701, 0.6649], ["O", 0.0726, 0.0514, 0.2674], ["Si", 0.6264, 0.5525, 0.844], ["O", 0.021, 0.5205, 0.5628], ["O", 0.2591, 0.604, 0.5179], ["Tb", 0.4226, 0.7766, 0.3853], ["O", 0.7716, 0.3091, 0.7254], ["Tb", 0.6888, 0.0403, 0.4721], ["O", 0.8508, 0.5821, 0.4776], ["Tb", 0.7727, 0.1142, 0.6236], ["O", 0.1211, 0.6288, 0.7875], ["O", 0.0259, 0.5258, 0.7002], ["O", 0.0406, 0.9747, 0.693], ["O", 0.6471, 0.9338, 0.3998], ["Si", 0.6675, 0.3669, 0.6208], ["O", 0.5216, 0.5225, 0.8909], ["O", 0.3819, 0.3442, 0.309], ["O", 0.5365, 0.6706, 0.3554], ["Si", 0.3882, 0.9576, 0.4695], ["O", 0.4431, 0.8441, 0.4721], ["O", 0.2197, 0.2331, 0.7168], ["Si", 0.5495, 0.2721, 0.809], ["O", 0.2451, 0.2456, 0.5294], ["O", 0.7789, 0.6953, 0.8516], ["O", 0.9598, 0.8309, 0.2], ["O", 0.1534, 0.6093, 0.8809], ["O", 0.5286, 0.6134, 0.6619], ["Si", 0.1905, 0.5495, 0.462], ["O", 0.1167, 0.8348, 0.2742], ["O", 0.1678, 0.0147, 0.7763], ["O", 0.3643, 0.0279, 0.6], ["O", 0.3724, 0.6844, 0.8195], ["O", 0.9946, 0.7337, 0.7339], ["O", 0.5848, 0.556, 0.4531], ["O", 0.6861, 0.5079, 0.6465], ["O", 0.7642, 0.2714, 0.4425], ["Si", 0.1758, 0.5483, 0.5723], ["Tb", 0.1872, 0.148, 0.3373], ["Si", 0.7385, 0.5814, 0.4377], ["O", 0.7051, 0.4579, 0.396], ["O", 0.3328, 0.568, 0.4334], ["O", 0.9828, 0.9594, 0.8659], ["O", 0.1684, 0.2749, 0.8234], ["Si", 0.7488, 0.8718, 0.574], ["Tb", 0.8411, 0.3952, 0.5167], ["O", 0.5368, 0.0118, 0.6648], ["Si", 0.8445, 0.8582, 0.8382], ["O", 0.2807, 0.7785, 0.3314], ["O", 0.6418, 0.1897, 0.8053], ["Tb", 0.1172, 0.3411, 0.7499], ["O", 0.4251, 0.1821, 0.8478], ["O", 0.4388, 0.5136, 0.5546], ["Si", 0.9292, 0.8313, 0.7197], ["O", 0.6382, 0.343, 0.5623], ["Si", 0.01, 0.8894, 0.2566], ["O", 0.0587, 0.3917, 0.4701], ["Si", 0.4346, 0.122, 0.3723], ["Si", 0.212, 0.8743, 0.3249], ["Si", 0.4461, 0.6375, 0.7775], ["O", 0.9106, 0.1008, 0.4567], ["Tb", 0.4406, 0.3842, 0.6938], ["Si", 0.8974, 0.3747, 0.6849], ["Si", 0.1097, 0.6777, 0.7306], ["O", 0.3733, 0.2151, 0.3953], ["O", 0.1504, 0.654, 0.4342], ["O", 0.4026, 0.9859, 0.4081], ["Tb", 0.3987, 0.1698, 0.544], ["O", 0.2824, 0.8653, 0.8431], ["O", 0.279, 0.6534, 0.6128], ["O", 0.8963, 0.0177, 0.5823], ["O", 0.3398, 0.0455, 0.3217], ["O", 0.2379, 0.9335, 0.488], ["O", 0.8102, 0.3575, 0.6325], ["O", 0.5418, 0.2491, 0.6544], ["O", 0.812, 0.1902, 0.5455], ["O", 0.562, 0.7886, 0.7483], ["O", 0.8538, 0.8027, 0.2884], ["O", 0.6887, 0.8582, 0.518], ["O", 0.5121, 0.097, 0.4961], ["O", 0.5487, 0.5836, 0.7981], ["Si", 0.3063, 0.3708, 0.5728], ["Tb", 0.0542, 0.7797, 0.4413], ["Tb", 0.9745, 0.2591, 0.3965], ["O", 0.3188, 0.0617, 0.6944], ["O", 0.6585, 0.428, 0.8342], ["Si", 0.7414, 0.3295, 0.388], ["O", 0.7933, 0.7551, 0.6854], ["O", 0.9556, 0.2667, 0.678], ["O", 0.8784, 0.3646, 0.3571], ["O", 0.7426, 0.056, 0.7498], ["Si", 0.4338, 0.0745, 0.654], ["Si", 0.7746, 0.2144, 0.7722], ["H", 0.9398, 0.0761, 0.3098], ["H", 0.7987, 0.7077, 0.2762], ["H", 0.3876, 0.3885, 0.2775], ["H", 0.0159, 0.8005, 0.1822], ["H", 0.205, 0.632, 0.9118], ["H", 0.0957, 0.2765, 0.8434], ["H", 0.5297, 0.4669, 0.9171], ["H", 0.3656, 0.9409, 0.8278]]}, "structure_after_r2scan": {"lattice_angstrom": [[10.97, 0.0, 0.0], [-5.485, 9.5, 0.0], [0.0, 0.0, 26.796]], "sites_fractional": [["W", 0.1862, 0.6773, 0.0394], ["S", 0.8531, 0.3435, 0.9804], ["S", 0.8523, 0.3426, 0.0978], ["W", 0.3529, 0.0103, 0.0386], ["S", 0.0193, 0.6761, 0.9804], ["S", 0.0195, 0.6778, 0.0976], ["W", 0.1851, 0.176, 0.039], ["S", 0.8512, 0.8426, 0.9798], ["S", 0.8516, 0.8434, 0.0967], ["W", 0.3536, 0.5104, 0.0393], ["S", 0.019, 0.177, 0.9803], ["S", 0.0183, 0.1752, 0.0976], ["W", 0.5189, 0.843, 0.039], ["S", 0.1866, 0.5099, 0.9817], ["S", 0.1862, 0.5099, 0.0978], ["W", 0.5198, 0.3428, 0.0388], ["S", 0.1862, 0.0105, 0.9797], ["S", 0.1854, 0.0092, 0.0971], ["W", 0.6855, 0.6765, 0.0387], ["S", 0.3516, 0.3424, 0.9809], ["S", 0.3528, 0.3425, 0.0974], ["W", 0.8521, 0.0096, 0.0384], ["S", 0.5189, 0.6771, 0.9804], ["S", 0.5198, 0.6769, 0.0978], ["W", 0.6859, 0.1767, 0.0388], ["S", 0.3526, 0.8429, 0.9802], ["S", 0.3529, 0.8443, 0.0976], ["W", 0.8533, 0.5098, 0.0393], ["S", 0.5199, 0.1767, 0.98], ["S", 0.5191, 0.1763, 0.0974], ["W", 0.0185, 0.8433, 0.0383], ["S", 0.6882, 0.5102, 0.9808], ["S", 0.6859, 0.5099, 0.0975], ["W", 0.0188, 0.3427, 0.0393], ["S", 0.685, 0.0096, 0.9801], ["S", 0.6862, 0.0099, 0.0973], ["O", 0.1058, 0.8839, 0.3705], ["O", 0.9243, 0.0658, 0.346], ["O", 0.8478, 0.8734, 0.7732], ["O", 0.8233, 0.7328, 0.4144], ["O", 0.1771, 0.311, 0.3807], ["Si", 0.7105, 0.917, 0.7753], ["Si", 0.1977, 0.0811, 0.728], ["O", 0.7202, 0.9112, 0.8357], ["Si", 0.6898, 0.6579, 0.6463], ["Si", 0.2172, 0.6604, 0.8287], ["Tb", 0.4853, 0.6586, 0.5015], ["O", 0.5893, 0.1984, 0.3625], ["Tb", 0.7442, 0.8355, 0.3646], ["O", 0.2594, 0.7751, 0.7096], ["Tb", 0.0082, 0.189, 0.5252], ["O", 0.3384, 0.3012, 0.6209], ["Tb", 0.4099, 0.4415, 0.3866], ["Tb", 0.2091, 0.1394, 0.8508], ["O", 0.3467, 0.5342, 0.7358], ["O", 0.6381, 0.8835, 0.6155], ["O", 0.7502, 0.7301, 0.5926], ["O", 0.1556, 0.3861, 0.5819], ["O", 0.4979, 0.3098, 0.7587], ["O", 0.9274, 0.292, 0.7937], ["Tb", 0.4357, 0.7701, 0.6665], ["O", 0.0624, 0.047, 0.2674], ["Si", 0.6374, 0.5592, 0.8436], ["O", 0.0126, 0.5177, 0.5656], ["O", 0.2506, 0.6007, 0.5204], ["Tb", 0.4091, 0.7672, 0.3878], ["O", 0.7688, 0.3148, 0.7258], ["Tb", 0.6792, 0.0345, 0.4739], ["O", 0.8423, 0.5774, 0.4783], ["Tb", 0.7687, 0.1144, 0.6259], ["O", 0.1203, 0.5916, 0.7785], ["O", 0.0049, 0.5442, 0.6918], ["O", 0.0435, 0.9782, 0.7014], ["O", 0.6358, 0.9262, 0.4014], ["Si", 0.6554, 0.362, 0.6208], ["O", 0.527, 0.5071, 0.8899], ["O", 0.3707, 0.3373, 0.3105], ["O", 0.5251, 0.6634, 0.3573], ["Si", 0.3791, 0.9521, 0.4718], ["O", 0.4344, 0.8392, 0.4747], ["O", 0.2186, 0.2384, 0.7232], ["Si", 0.5541, 0.2838, 0.8104], ["O", 0.2388, 0.2448, 0.5312], ["O", 0.7798, 0.7074, 0.8566], ["O", 0.9567, 0.8279, 0.1994], ["O", 0.1306, 0.5424, 0.8707], ["O", 0.5375, 0.6227, 0.665], ["Si", 0.1819, 0.5456, 0.4646], ["O", 0.1077, 0.8316, 0.2751], ["O", 0.183, 0.0304, 0.7847], ["O", 0.3514, 0.0194, 0.6048], ["O", 0.3688, 0.6679, 0.8208], ["O", 0.0049, 0.7435, 0.7451], ["O", 0.5757, 0.5504, 0.4558], ["O", 0.6808, 0.505, 0.6468], ["O", 0.7537, 0.2656, 0.444], ["Si", 0.1675, 0.5453, 0.5749], ["Tb", 0.1767, 0.1418, 0.3385], ["Si", 0.7284, 0.5762, 0.4389], ["O", 0.6911, 0.4505, 0.3978], ["O", 0.3225, 0.5602, 0.4362], ["O", 0.9859, 0.9773, 0.8674], ["O", 0.175, 0.3124, 0.8254], ["Si", 0.746, 0.8715, 0.5763], ["Tb", 0.832, 0.391, 0.5187], ["O", 0.5348, 0.0141, 0.6671], ["Si", 0.8459, 0.8701, 0.8419], ["O", 0.2686, 0.772, 0.3327], ["O", 0.638, 0.193, 0.8065], ["Tb", 0.1164, 0.3576, 0.749], ["O", 0.434, 0.2193, 0.8532], ["O", 0.4315, 0.512, 0.5587], ["Si", 0.9324, 0.8317, 0.726], ["O", 0.6238, 0.3373, 0.5625], ["Si", 0.0011, 0.8853, 0.2564], ["O", 0.0473, 0.389, 0.4723], ["Si", 0.424, 0.1147, 0.3745], ["Si", 0.2014, 0.8687, 0.3261], ["Si", 0.4526, 0.6389, 0.7774], ["O", 0.9027, 0.0962, 0.4577], ["Tb", 0.4377, 0.389, 0.6953], ["Si", 0.8896, 0.3824, 0.6834], ["Si", 0.1052, 0.6758, 0.7291], ["O", 0.3622, 0.2067, 0.3979], ["O", 0.1463, 0.6527, 0.4358], ["O", 0.3918, 0.9787, 0.4103], ["Tb", 0.3848, 0.1592, 0.5468], ["O", 0.24, 0.8142, 0.8433], ["O", 0.2719, 0.6469, 0.6161], ["O", 0.8924, 0.0185, 0.5847], ["O", 0.3307, 0.0394, 0.3235], ["O", 0.2293, 0.9294, 0.4906], ["O", 0.7966, 0.3498, 0.6314], ["O", 0.531, 0.2471, 0.6551], ["O", 0.8021, 0.1844, 0.547], ["O", 0.5635, 0.7956, 0.7511], ["O", 0.8438, 0.7987, 0.2871], ["O", 0.6852, 0.8549, 0.5202], ["O", 0.5029, 0.0922, 0.4981], ["O", 0.5607, 0.5912, 0.7973], ["Si", 0.2974, 0.3679, 0.5753], ["Tb", 0.0452, 0.7762, 0.4429], ["Tb", 0.9646, 0.2552, 0.3974], ["O", 0.3177, 0.0642, 0.6998], ["O", 0.6787, 0.4431, 0.8295], ["Si", 0.7301, 0.3239, 0.3898], ["O", 0.8036, 0.7477, 0.6893], ["O", 0.9574, 0.2818, 0.6788], ["O", 0.868, 0.363, 0.3588], ["O", 0.7433, 0.0622, 0.7509], ["Si", 0.4269, 0.0722, 0.6576], ["Si", 0.7721, 0.2205, 0.773], ["H", 0.9299, 0.0708, 0.3097], ["H", 0.7849, 0.706, 0.2733], ["H", 0.3888, 0.3779, 0.2777], ["H", 0.0124, 0.7925, 0.1844], ["H", 0.1764, 0.5518, 0.9023], ["H", 0.1192, 0.3404, 0.846], ["H", 0.4908, 0.4077, 0.8964], ["H", 0.2895, 0.8915, 0.8203]]}, "definitions": "The barrier for holes is the channel's valence edge less the insulator's, and that for electrons is the insulator's conduction edge less the channel's. By our own rule, the glass's valence edge passes over one filled level for every 20 anions, which in oxides usually puts it 0.2 to 0.7 eV under the highest, and with nitrogen can put it further. Its conduction edge passes over up to as many empty levels that are spread over fewer than ten atoms.", "run_times": ["r²SCAN and HSE06 on the channel in our DFT code, 2 runs (3 to 12 atoms): 22 to 28 s each on 16 vCPUs (AMD EPYC, Intel Xeon).", "melt, quench and vibrations of the glass with PET-MAD, 6 runs (112 atoms): 1,760 to 2,272 s each on 4 vCPUs (AMD EPYC, Intel Xeon).", "r²SCAN relaxation of the glass in our DFT code, 6 runs (112 atoms): 105 to 449 s each on 16 vCPUs (AMD EPYC, Intel Xeon).", "levels of the glass in our DFT code, once with HSE06 and twice with dielectric-dependent PBE0, 6 runs (112 atoms): 232 to 529 s each on 16 vCPUs (AMD EPYC, Intel Xeon).", "melt and quench of the film with PET-MAD, 16 runs (124 atoms): 1,040 to 4,933 s each on 4 vCPUs (AMD EPYC, Intel Xeon).", "relaxation of the sheet on the film with PET-MAD and D3, 16 runs (160 atoms): 317 to 821 s each on 4 vCPUs (AMD EPYC, Intel Xeon).", "r²SCAN+rVV10 relaxation of the stack in our DFT code, 16 runs (160 atoms): 62 to 259 s each on 16 vCPUs (AMD EPYC, Intel Xeon)."]}